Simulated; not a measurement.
{"formula": "HgC4N3H5Cl2", "space_group": "P2_1/m", "property": "lattice thermal conductivity", "of": {"temperature_K": 600}, "method": {"name": "the phonons' Boltzmann equation with three-phonon, four-phonon and isotope scattering, and wave-like tunnelling between branches, on forces from r²SCAN+rVV10", "program": "The DFT code, phono3py 4.13 and FourPhonon 1.3, with our own scripts for the force constants", "known_error": "In our tests near 300 K, some in PBEsol, crystals that were too anharmonic for this method or had imaginary modes came out at 0.3 to 4 times the measured value."}, "notes": ["Wavevectors q are in the reciprocal axes of the conventional cell.", "The values leave out spin–orbit coupling.", "The remaining notes are on the crystal's structure and ground state.", "The gap in r²SCAN+rVV10 is typically 20 to 30% too narrow, by our tests."], "caution": "Some of these results are doubtful; see the notes after them.", "values": {"conductivity_W_per_m_K": null}, "structure": {"cell": {"a": 3.756, "b": 13.801, "c": 7.025, "beta": 96.64}, "sites": [["Hg", "2a", 0, 0, 0], ["C", "2e", 0.0674, 0.25, 0.083], ["C", "2e", 0.8635, 0.25, 0.4391], ["C", "4f", 0.0861, 0.6646, 0.6581], ["N", "2e", 0.1791, 0.25, 0.9094], ["N", "4f", 0.012, 0.1636, 0.1656], ["H", "2e", 0.7842, 0.25, 0.582], ["H", "4f", 0.128, 0.5946, 0.5943], ["H", "4f", 0.2663, 0.1872, 0.8559], ["Cl", "4f", 0.4781, 0.555, 0.2532]], "relaxed_in": "r²SCAN+rVV10", "starting_structure": "a measured one from the Crystallography Open Database"}, "ground_state": {"method": "r²SCAN+rVV10", "program": "dft", "energy_above_hull_meV_per_atom": 184, "magnetic_order": "none"}, "notes_on_the_results": {"notes": ["The conductivity isn't settled, since at 600 K the calculated widths of its phonons are on average 41.3% of their frequencies, counting none as over 100%, and we trust this perturbation theory only up to 8%. Without four-phonon scattering, whose calculated rates are unsure once they are so high, the mean width would be 10.2%. The fitted force constants give no imaginary phonon.", "The mesh of phonons is too coarse for it. Much of the heat would pass by tunnelling between modes, which this method overestimates in a crystal of weakly bound layers, chains or molecules. The solution itself came to 1.99 W/(m K), as a mean over directions. That and the figures below may be far off, and count as no values. In our tests, crystals that were too anharmonic mostly came out at 0.4 to 0.9 times their measured conductivities, but CuI at 4 times. The force constants were fitted to the forces in 70 randomly displaced supercells, with Born charges found by perturbation theory with r²SCAN.", "By direction, the solution came to 0.82 W/(m K) along a, 2.23 along b and 3.16 along c, and its principal values are 0.28, 2.23 and 3.45. The lowest lies 18° from the normal to b and c. The lowest isn't settled, since much of it is tunnelling between modes, which this method overestimates across weakly bound layers or chains. The middle principal value, 2.23, may be too high, since 96% of it is tunnelling between modes, which this method overestimates across weakly bound chains or molecules.", "The heat capacity is 2.36 MJ/(m³ K). In displacements as large as classical thermal motion's, the cubic forces are 18% of the harmonic ones. The strongest bonds set that figure, which says little of a loosely held atom. Over all the modes, most of which carry little heat, the phonons' widths are on average 41.3% of their frequencies, and would be 10.2% without four-phonon scattering. Four-phonon collisions make 43% of the scattering of those that carry the heat.", "Half of the heat is carried by phonons below 31 cm⁻¹, and nine tenths below 120, in a spectrum that reaches 3532 and whose widest gap runs from 1670 to 3171. Half is carried by free paths of over 1.3 nm, in modes that hold 1.1% of the heat capacity. Half is carried by phonons that are faster than 1.4 km/s, and half by those that live longer than 0.83 ps. These medians follow whichever modes still carry the heat, so more scattering can raise them.", "By frequency, in steps of 20 cm⁻¹ from zero, the shares of the heat are 20, 44, 17, 3, 4, 3, 3, 2 and 0%, with 5% above 180. By branch, counted from the lowest at each wavevector, the first 6 carry 19, 17, 15, 14, 9 and 6%, and the other 84 together 20%.", "These are the 8 modes with the largest shares of the heat on this mesh of 165 wavevectors, each with its number of equivalent wavevectors, its frequency, speed and lifetime, and their joint share: branch 4 at q = (0, 0, 1/5), ×2, 27 cm⁻¹, 2.5 km/s, 2.1 ps, 4.4%; branch 3 at q = (1/11, 0, 0), ×2, 23 cm⁻¹, 2.7 km/s, 2.1 ps, 4.3%; branch 2 at q = (0, 0, 1/5), ×2, 15 cm⁻¹, 1.2 km/s, 6.7 ps, 3.6%; branch 1 at q = (1/11, 1/3, 0), ×4, 13 cm⁻¹, 1.6 km/s, 2.2 ps, 3.0%; branch 2 at q = (1/11, 1/3, 0), ×4, 22 cm⁻¹, 1.8 km/s, 1.4 ps, 2.3%; branch 5 at q = (0, 1/3, 1/5), ×4, 34 cm⁻¹, 1.6 km/s, 1.2 ps, 1.9%; branch 1 at q = (1/11, 1/3, −1/5), ×4, 20 cm⁻¹, 1.4 km/s, 1.7 ps, 1.8%; branch 3 at q = (1/11, 1/3, −1/5), ×4, 26 cm⁻¹, 1.4 km/s, 1.6 ps, 1.6%. The modes nearest Γ also stand for the longer waves that the mesh misses, so their shares, and those of the lowest frequencies, depend on the mesh. The four-phonon rates are sampled at random, so the lifetime and share of a mode that is scattered mostly that way can be far off.", "It would be 6% higher without four-phonon scattering, the same with one isotope of each element, and the same by relaxation times, which treat every collision as resisting the flow. Tunnelling between modes gives 96% of it, or 1.9 W/(m K), which is left out of the shares of the heat above. In grains of 100 nm, whose walls scatter every phonon, it is 1.98 W/(m K), or 99% as much. That includes 1.9 W/(m K) of tunnelling, which was calculated again with the walls' scattering added to the modes' widths. Of the heat in those grains, tunnelling aside, half is carried below 32 cm⁻¹ and nine tenths below 121, and the lowest three branches carry 50%. Tunnelling isn't calculated again for the mean values without four-phonon scattering and with one isotope of each element, but is held at 1.9 W/(m K).", "By the fitted force constants, the lowest optical mode at Γ is 19 cm⁻¹, with 73% of its kinetic energy on Hg and 21% on Cl; and the lowest mode of the waves that double the cell, at q = (0, 1/2, 0), is 13 cm⁻¹, with 63% of its kinetic energy on Hg and 21% on Cl. Under 40 cm⁻¹ the fit can be off by tens of cm⁻¹, and can hide a weak instability. A mode can be low because its atoms are heavy, so these shares needn't show which atom is held most loosely.", "At 600 K its phonons are strongly damped. Heat then also shifts their frequencies, which is left out, and can change the value by a third or more. The widths and the four-phonon share may be too high, and the conductivity too low, since the crystal has stiff bonds, with phonons up to 3532 cm⁻¹, and where such bonds swing, as in a molecular ion, this method can overstate four-phonon scattering. Hydrogen's zero-point motion is large, and its effect on the force constants is left out. In our test, r²SCAN gave LiH 1.5 times its measured conductivity, and NaH 3 times a pressed pellet's.", "In its harmonic spectrum, by frozen waves, a mode at Γ or on the zone's boundary is too soft, beside the calculation's noise, to be sure of its frequency or that it's real."]}, "run_times": {"this_property": ["Drawing of randomly displaced supercells: 2 s on 4 vCPUs (AMD EPYC).", "r²SCAN+rVV10 single point, 74 runs: from 7 s (150 atoms, 2 k-points) to 21 s (150 atoms, 6 k-points) on 16 vCPUs (AMD EPYC), summing to 14 min.", "r²SCAN DFPT permittivity and Born charges with their ground state (30 atoms, 40 k-points, further k-points of its own for the field's response): 23 s on 16 vCPUs (AMD EPYC).", "phono3py and FourPhonon, phonon Boltzmann transport with three-phonon scattering and randomly sampled four-phonon processes, after a fit of force constants to given forces (30 atoms, 165 three-phonon q-points): 8.1 min on 16 vCPUs (AMD EPYC).", "Together these used 6.1 vCPU-hours."]}}